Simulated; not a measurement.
{"formula": "ZrMn3Pd12", "space_group": "P4/mmm", "property": "Bader charges", "method": {"name": "r²SCAN, with Bader's analysis of the density", "program": "our DFT code", "known_error": "In our tests on over 100 crystals, our DFT code's and VASP's mean charges of an element differed by 0.01 e in the median, and by about 0.3 e at most, in perchlorates, where our DFT code's match a calculation with all the electrons."}, "notes": ["Sites are numbered by element in the order of the structure's list, and are given only where an element's atoms differ by 0.05 e or more.", "A Bader charge is not an oxidation state: in a salt it's usually smaller, and in an alloy it also counts how the atoms share the space.", "Our own script averages the atoms' charges, and gives any maximum of the density on a bond between two like atoms of a non-metal or metalloid to those atoms.", "Electrons between the atoms, as in an electride, count as an atom's unless the density has a maximum there.", "The remaining notes are on the crystal's structure and ground state.", "r²SCAN can give a metal moments that are too large, or that the real one lacks, and can choose the wrong order."], "caution": "The crystal's structure or ground state is in some doubt; see the notes after the results.", "values": {"mean_charges_e": {"Zr": 1.82, "Mn": 0.96, "Pd": -0.39}, "charges_of_unlike_sites_e": {"Pd1": -0.57, "Pd2": -0.31, "Pd3": -0.34, "Pd4": -0.45, "Pd5": -0.33}, "mean_basin_volumes_Å3": {"Zr": 12.2, "Mn": 11.0, "Pd": 16.4}}, "structure": {"cell": {"a": 3.936, "c": 15.66}, "sites": [["Zr", "1a", 0, 0, 0], ["Mn", "1b", 0, 0, 0.5], ["Mn", "2g", 0, 0, 0.2549], ["Pd", "1c", 0.5, 0.5, 0], ["Pd", "1d", 0.5, 0.5, 0.5], ["Pd", "2h", 0.5, 0.5, 0.2526], ["Pd", "4i", 0, 0.5, 0.1281], ["Pd", "4i", 0, 0.5, 0.3771]], "relaxed_in": "r²SCAN", "starting_structure": "a calculated one from the Alexandria database"}, "ground_state": {"method": "r²SCAN", "program": "our DFT code", "energy_above_hull_meV_per_atom": 5, "magnetic_order": "antiferromagnetic", "kind_of_order_is_decided_in_this_method": false}, "notes_on_the_results": {"notes": ["The remaining notes are on the crystal's structure and ground state.", "The magnetic order is undecided, since the lowest states are too close to rank with confidence."]}, "run_times": {"this_property": ["Our DFT code, r²SCAN single point with Bader charges (32 atoms, 576 k-points, spin-polarised): 3.9 min on 16 vCPUs (Intel Xeon)."]}}